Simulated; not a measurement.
{"formula": "YP5O14", "space_group": "C2/c", "property": "point defect", "of": {"defect": "C on O's site", "site": ["O", "8f", 0.2441, 0.2375, 0.636]}, "method": {"name": "r²SCAN supercell at one k-point, searched from several starting structures in PBEsol, corrected for its size, and set against HSE06's band edges", "program": "VASP 6.6.1, with our DFT code for the band edges and the permittivity, and pydefect 0.10.1 for the correction", "known_error": "Twenty-four acceptors' levels were 0.26 eV from measured ones on average, and mostly too deep; formation energies were 0.5 eV off for Schottky and Frenkel pairs, nearly all in halides, and a like calculation of neutral oxygen vacancies was 0.8 eV off."}, "notes": ["Charges from +4 to −2 were calculated, in a supercell of 80 atoms whose images lie 9.1 Å apart. There, at one mean-value k-point, away from Γ, VASP relaxed 24 defect structures with PBEsol, and then, with r²SCAN, the best at each charge that the defect held. A relaxation stops, often at its first step in the second functional, once it is predicted to gain under 4 meV more in the first or 8 meV in the second, and that gain is counted. One that runs out of steps may have up to 50 meV left. The size correction (after Kumagai and Oba) uses a static permittivity of 5.6 to 6.1 by axis. Of three sites it is on the one that is lowest at a charge of −2, by 0.02 and 3.40 eV in PBEsol. Its other charges were started only there, and on another site its levels may differ. Of the 14 sites that O has, only three were calculated.", "Only the nearest neighbours are listed, so longer bonds may be left out.", "The remaining notes are on the crystal's structure and ground state.", "The gap in r²SCAN is typically 20 to 30% too narrow, by our tests."], "caution": "Some of these results are doubtful; see the notes after them.", "structure": {"cell": {"a": 12.919, "b": 12.791, "c": 12.467, "beta": 91.43}, "sites": [["Y", "4e", 0, 0.0201, 0.25], ["Y", "4e", 0, 0.4684, 0.25], ["P", "8f", 0.0239, 0.3486, 0.5336], ["P", "8f", 0.146, 0.034, 0.9996], ["P", "8f", 0.1488, 0.1683, 0.6029], ["P", "8f", 0.1779, 0.2483, 0.2605], ["P", "8f", 0.1823, 0.3632, 0.8906], ["O", "8f", 0.0239, 0.3983, 0.4273], ["O", "8f", 0.0602, 0.4028, 0.6327], ["O", "8f", 0.0769, 0.0655, 0.087], ["O", "8f", 0.0855, 0.2393, 0.5223], ["O", "8f", 0.0899, 0.1287, 0.693], ["O", "8f", 0.0918, 0.3019, 0.9437], ["O", "8f", 0.113, 0.038, 0.8863], ["O", "8f", 0.1161, 0.1549, 0.2844], ["O", "8f", 0.1291, 0.3491, 0.2322], ["O", "8f", 0.1527, 0.4516, 0.8219], ["O", "8f", 0.1935, 0.0822, 0.5273], ["O", "8f", 0.2419, 0.2731, 0.8348], ["O", "8f", 0.2441, 0.2375, 0.636], ["O", "8f", 0.2496, 0.3966, 0.9916]], "relaxed_in": "r²SCAN", "starting_structure": "a calculated one from the Materials Project"}, "values": {"stable_charges": null, "transition_levels": null, "formation_energy_with_fermi_level_at_valence_band_top_eV": null, "formation_energy_with_fermi_level_in_mid_gap_eV": null}, "ground_state": {"method": "r²SCAN", "program": "our DFT code", "energy_above_hull_meV_per_atom": 0, "magnetic_order": "none"}, "notes_on_the_results": {"notes": ["The band edges are HSE06's, by our DFT code, 7.5 eV apart. Aligned by the mean electrostatic potential, HSE06's valence-band top lies 0.85 eV below r²SCAN's, and its conduction-band bottom 0.41 eV above r²SCAN's, whose gap is 6.24 eV with the supercell's settings. Unless it is said below, a deep level stays put while those edges move, so its depth changes by that edge's shift.", "The defect's levels aren't settled, since at a charge of +4 and +2 the whole cell rearranged. Started from the same rearrangement, the perfect supercell gains nothing that matters in PBEsol, so the rearrangement is the defect's own, and reaches too far for this cell.", "The study goes on without counting those runs of the defect, so none of the numbers below is settled. That leaves no calculated state at a charge of +4, though one there may be stable. It may lie far lower, so any formation energy below may be far too high, and any charge beyond those that were calculated is a guess. As the Fermi level rises through the gap, the defect's charge goes from +2 to +1, then 0, then −1, then −2. (+2/+1) lies 2.40 eV above the valence-band top and 5.09 eV below the conduction-band bottom. (+1/0) lies 2.45 eV above the valence-band top and 5.04 eV below the conduction-band bottom. (0/−1) lies 2.61 eV above the valence-band top and 4.89 eV below the conduction-band bottom. (−1/−2) lies 5.17 eV above the valence-band top and 2.33 eV below the conduction-band bottom.", "At a charge of −2, it has 2 P at 1.59 to 1.62 Å, where O had 2 P at 1.56 to 1.63 Å. At a charge of −1, with one unpaired electron and 70% of the atoms' spin on one C, it has 2 P at 1.66 Å, where O had 2 P at 1.56 to 1.63 Å. At a charge of 0, it has 2 P at 1.67 to 1.73 Å and 1 O at 1.99 Å, where O had 2 P at 1.56 to 1.63 Å, and lies 0.4 Å off the site. At a charge of +1, with one unpaired electron and 62% of the atoms' spin on one C, it has 1 O at 1.45 Å and 2 P at 1.67 to 1.75 Å, where O had 2 P at 1.56 to 1.63 Å, and lies 0.4 Å off the site, and one O atom has moved 0.9 Å towards the defect's site. At a charge of +2, it has 1 O at 1.20 Å, where O had 2 P at 1.56 to 1.63 Å (of which 2 P are now 1.83 Å away), and one O atom has moved 1.8 Å towards the defect's site.", "Formation energy, not settled: 3.68 eV with the Fermi level in mid-gap (−0.04 eV at the valence-band top and −2.40 eV at the conduction-band bottom), under the conditions of growth that favour the defect most, with chemical potentials, counted from the elements at 0 K, of 0.00 eV for C and −3.05 eV for O, in equilibrium with elemental C, elemental P and solid YP₃O₉ from the Materials Project. Where the energy is below zero, the defect would form until it had moved the Fermi level.", "At a charge of 0 the defect can capture an electron from the conduction-band bottom, which frees 4.89 eV. Its luminescence isn't settled, since its levels aren't, so these numbers are only for information. The atoms then move, by 5.0 amu^½ Å in mass-weighted distance, and give 2.90 eV to phonons, so the emission peaks at 1.99 eV. Of that relaxation, 0.39 eV is the correction for the cell's size, mostly for the ions' polarisation beyond it. The motion and its forces are only those within the cell. By the forces that set off that motion, the phonons' mean energy is 76 meV, and so the Huang–Rhys factor is 38. That makes the band 1.11 eV wide at half its height in the cold, and 1.17 eV at 300 K. The two states' parabolas cross 0.34 eV up, which is the classical barrier to capture without light. Any error in HSE06's gap passes into these energies.", "At a charge of +4 and +2 at least one starting structure didn't settle, or rearranged the whole cell, and is left out.", "These further numbers aren't settled. States at a charge of +4 and +2 aren't counted, since the whole cell rearranged. If they are counted, then by r²SCAN's own states, at +4, +3, +2, +1, 0, −1 and −2, (+2/−1) lies 2.78 eV above the valence-band top, and the uncounted state at a charge of +4 misses being stable by 2.21 eV. A carrier in a wide orbital is counted from its band edge there, and moves with it from r²SCAN to HSE06. The energy of so spread a hole depends on the cell. At its one k-point, the perfect crystal's highest filled level lies 0.07 eV below the valence-band top."]}, "run_times": {"this_property": ["Our DFT code, r²SCAN single point (80 atoms, 12 k-points): 15 s on 16 vCPUs (AMD EPYC).", "Our DFT code, HSE06 single point with band energies (80 atoms, 9 k-points, bands at 1 k-point): 5.8 min on 32 vCPUs (AMD EPYC).", "Our DFT code, r²SCAN single point with band energies (80 atoms, 30 k-points, bands at 4 k-points): 22 s on 16 vCPUs (AMD EPYC).", "Our DFT code, r²SCAN DFPT Γ-point phonons, permittivity and Born charges with their ground state (80 atoms, 12 k-points, further k-points of its own for the field's response): 7.9 min on 16 vCPUs (AMD EPYC).", "pydefect, finite-size charge corrections, 34 runs: 2 to 3 s each on 4 vCPUs, summing to 72 s.", "Its runs, timed or not, include those on the perfect crystal, and any on an element, but not those behind its hull of competing phases."]}}